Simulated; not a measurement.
{"formula": "Zn3BeS4", "space_group": "P-43m", "property": "electronic permittivity and Born charges", "method": {"name": "HSE06 perturbation theory, with the ions held, on the structure from r²SCAN", "program": "dft", "known_error": "In our tests of HSE06 on 19 crystals without moments, the electronic permittivity was typically 2% from the measured one, and at worst 35% too low."}, "notes": ["The indices and the reflectance, at normal incidence, hold well below the gap and above the vibrations, and the polarisability is by Clausius and Mossotti's relation.", "Tensors have x along a and y in the plane of a and b, and a Born tensor is that of the atom at its site's listed position, with a row for each direction of the field.", "The structure's stability wasn't tested in HSE06.", "The remaining notes are on the crystal's structure and ground state.", "The gap in r²SCAN is typically 20 to 30% too narrow, by our tests."], "values": {"electronic_permittivity": 5.1, "refractive_index": 2.26, "principal_refractive_indices": [2.258, 2.258, 2.258], "birefringence": 0.0, "reflectance_below_the_gap": 0.149, "electronic_polarisability_Å3_per_formula_unit": 20.1, "electronic_permittivity_tensor": [[5.1, 0, 0], [0, 5.1, 0], [0, 0, 5.1]], "born_charges_e": [{"site": "Zn", "mean": 1.98, "tensor": [[1.81, 0, 0], [0, 2.07, 0], [0, 0, 2.07]]}, {"site": "Be", "mean": 1.79}, {"site": "S", "mean": -1.93, "tensor": [[-1.93, -0.07, -0.07], [-0.07, -1.93, -0.07], [-0.07, -0.07, -1.93]]}]}, "structure": {"cell": {"a": 5.26}, "sites": [["Zn", "3c", 0, 0.5, 0.5], ["Be", "1a", 0, 0, 0], ["S", "4e", 0.2356, 0.2356, 0.2356]], "relaxed_in": "r²SCAN", "starting_structure": "a calculated one from the Alexandria database"}, "ground_state": {"method": "r²SCAN", "program": "dft", "energy_above_hull_meV_per_atom": 20, "magnetic_order": "none"}, "run_times": {"this_property": ["HSE06 single point (8 atoms, 3×3×3 k-mesh): 8 s on 16 vCPUs (Intel Xeon).", "HSE06 DFPT permittivity and Born charges with their ground state (8 atoms, 3×3×3 k-mesh, further k-points of its own for the field's response): 33 s on 16 vCPUs (Intel Xeon).", "Together these used 11 vCPU-minutes."]}}